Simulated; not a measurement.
{"formula": "SrSiO3", "space_group": "C2/c", "property": "Seebeck coefficient against doping and temperature", "of": {"carriers": "electrons"}, "method": {"name": "Boltzmann equation at a constant relaxation time, on r²SCAN's bands with spin–orbit coupling", "program": "The DFT code and BoltzTraP2 26.3.1", "known_error": "In our only tests with gaps over 1 eV in r²SCAN, on three oxides and TiCoSb, whose gaps reach 2.2 eV, it fell short of all 14 measured coefficients, typically by a third. Our checks add no k-points between the lines that a note describes, so a value can occasionally be off by several times what they show, above all where many bands cross near an edge, as in a supercell."}, "notes": ["Each mass is that of one parabolic band with as many electrons and the same conductivity or Seebeck coefficient.", "The values without an axis are for grains of all orientations side by side. In so low a symmetry the axes are the conductivity's principal ones, which are found anew at each doping and temperature.", "While one sign of carrier conducts, the coefficient depends on how the relaxation time changes with energy, and not on its length. The second set of values has scattering in proportion to the density of states, which in doped crystals missed measurements by more, nearly always falling short, and sometimes had the wrong sign.", "The highest power factor is sought among the dopings of 10¹⁷ to 10²¹ per cm³ that give the coefficient the carriers' own sign, and leave the Fermi level within 0.5 eV of the gap.", "Doping only moves the Fermi level in the static crystal's bands, which is crude at 10²¹ per cm³. Phonon drag and polarons are left out, and whether the crystal can be so doped or so heated isn't calculated.", "The remaining notes are on the crystal's structure and ground state.", "The gap in r²SCAN is typically 20 to 30% too narrow, by our tests."], "structure": {"cell": {"a": 12.346, "b": 7.152, "c": 10.892, "beta": 111.61}, "sites": [["Sr", "4c", 0.25, 0.25, 0], ["Sr", "8f", 0.0869, 0.2404, 0.4991], ["Si", "4e", 0, 0.8316, 0.25], ["Si", "8f", 0.1239, 0.4579, 0.2463], ["O", "4e", 0, 0.3686, 0.25], ["O", "8f", 0.0472, 0.0654, 0.8892], ["O", "8f", 0.1067, 0.3105, 0.7482], ["O", "8f", 0.127, 0.4079, 0.105], ["O", "8f", 0.2224, 0.4059, 0.3846]], "relaxed_in": "r²SCAN", "starting_structure": "a measured one from the Crystallography Open Database"}, "values": {"net_doping_per_cm3": [1e+18, 1e+19, 1e+20, 1e+21], "seebeck_coefficient_microvolt_per_K": {"300 K": [-397, -206, -65, null], "600 K": [-487, -292, -119, null], "900 K": [-540, -344, -160, null]}, "seebeck_coefficient_with_scattering_by_density_of_states_microvolt_per_K": {"300 K": [-352, -166, -42, null], "600 K": [-440, -246, -84, null], "900 K": [-491, -296, -118, null]}, "seebeck_coefficient_by_axis_microvolt_per_K": {"best conducting": {"300 K": [null, -207, -65, null], "600 K": [-487, -292, -119, null], "900 K": [-540, -344, -161, null]}, "second": {"300 K": [-397, -207, -65, null], "600 K": [-487, -292, -120, null], "900 K": [-540, -344, -161, null]}, "third": {"300 K": [null, null, -65, null], "600 K": [-487, -291, -119, null], "900 K": [-540, -343, -160, null]}}, "conductivity_over_relaxation_time_1e18_per_ohm_m_s": {"300 K": [0.059, 0.59, 5.6, null], "600 K": [0.057, 0.57, 5.6, null], "900 K": [0.056, 0.56, 5.4, null]}, "conductivity_over_relaxation_time_by_axis_1e18_per_ohm_m_s": {"best conducting": {"300 K": [null, 0.6, 5.7, null], "600 K": [0.058, 0.58, 5.7, null], "900 K": [0.057, 0.57, 5.6, null]}, "second": {"300 K": [0.06, 0.6, 5.7, null], "600 K": [0.058, 0.58, 5.7, null], "900 K": [0.057, 0.57, 5.5, null]}, "third": {"300 K": [null, null, 5.4, null], "600 K": [0.055, 0.55, 5.3, null], "900 K": [0.054, 0.54, 5.2, null]}}, "fermi_level_above_the_conduction_band_bottom_eV": {"300 K": [-0.05, 0.02, 0.16, null], "600 K": [-0.16, -0.04, 0.15, null], "900 K": [-0.29, -0.11, 0.12, null]}, "conductivity_mass_in_electron_masses": {"300 K": [0.48, 0.48, 0.5, null], "600 K": [0.49, 0.49, 0.51, null], "900 K": [0.5, 0.5, 0.52, null]}, "seebeck_mass_in_electron_masses": {"300 K": [0.47, 0.47, 0.48, null], "600 K": [0.48, 0.48, 0.48, null], "900 K": [0.48, 0.48, 0.48, null]}, "highest_power_factor_over_relaxation_time_1e10_W_per_m_K2_s": {"300 K": 2.9, "600 K": 7.9, "900 K": 14}, "doping_at_that_power_factor_per_cm3": {"300 K": 3e+19, "600 K": 8e+19, "900 K": 1e+20}, "seebeck_coefficient_at_that_power_factor_microvolt_per_K": {"300 K": -132, "600 K": -134, "900 K": -137}, "gap_of_these_bands_eV": 5.33}, "ground_state": {"method": "r²SCAN", "program": "dft", "energy_above_hull_meV_per_atom": 0, "magnetic_order": "none"}, "notes_on_the_results": {"notes": ["The bands have a gap of 5.33 eV, against a gap of 5.33 eV without spin–orbit coupling.", "Within 0.3 eV of their bottom, the conduction bands have minima at Γ (one valley).", "The sums count the calculated bands' states within 1.2 eV of the band edges, with BoltzTraP2's limit on the Fermi function's argument (fd._FD_XMAX) set to 60. For the second set, our script finds the mean squared velocity at each energy in bins of 0.005 meV, on up to eight randomly shifted k-meshes.", "BoltzTraP2 interpolated the bands from 334 k-points that symmetry leaves distinct, and misses further points near the edges by about 1 meV. The crystal's lattice planes lie up to 10.1 Å apart, so each k-point near a band edge was put on a line of 12 across the zone, at right angles to those planes. As a check, the sums were repeated with lines of half as many, and with a Fourier series that is smoother from one line to the next, each time with other random shifts. That changes the given tables of Seebeck coefficients and conductivities by 5% or less, with a coefficient's size taken as at least 86 μV/K and at most 500. Any that it changes by over 5%, or doesn't give, is null, as is an axis's coefficient wherever its conductivity is. So is any mass or power factor that rests on one, or itself changes by over 10%, or whose best doping isn't settled.", "A Seebeck coefficient is also null where the Fermi level would lie over 0.5 eV beyond the gap, which wasn't calculated."]}, "run_times": {"this_property": ["r²SCAN+SOC single point with band energies, 5 runs (30 atoms, 24 k-points): from 32 s (bands at 30 k-points) to 4.5 min (bands at 110 k-points) on 16 vCPUs, summing to 9.6 min.", "BoltzTraP2, band interpolation and Boltzmann transport, 3 runs (30 atoms, 21 bands): from 23 s (334 irreducible k-points) to 26 s (229 irreducible k-points) on 4 vCPUs (AMD EPYC), summing to 73 s.", "BoltzTraP2, band interpolation and search for valleys (30 atoms, 21 bands, 120 irreducible k-points): 2 s on 4 vCPUs (AMD EPYC).", "Together these used 2.7 vCPU-hours."]}}